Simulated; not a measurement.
{"formula": "Na2TlLaBr6", "space_group": "R3", "property": "electric field gradients and quadrupole couplings", "method": {"name": "r²SCAN+rVV10", "program": "dft", "known_error": "In our tests on 74 crystals, 83 quadrupole couplings of various elements lay typically 10% from the measured ones, and within 25% four times in five, though small ones can be far off."}, "notes": ["The gradients are for atoms at rest. Vzz is the tensor's principal value of largest size. A coupling is the size of eQVzz/h, for the isotope's tabulated quadrupole moment Q (Stone, IAEA, INDC(NDS)-0833, 2021). A site's number counts its element's sites in the structure's order.", "Spin–orbit coupling is left out, which can move the gradients at and beside Tl. In our tests it moved some heavy elements' by next to nothing, and Bi's in Bi₂Se₃ by over half.", "We haven't compared a gradient at Tl with measurement, so the known error doesn't cover it.", "The remaining notes are on the crystal's structure and ground state.", "Without spin–orbit coupling, the gap in r²SCAN+rVV10 of a halide of Tl or Pb is typically about 10% too narrow.", "With spin–orbit coupling a gap in r²SCAN+rVV10 is usually too narrow, so it needn't be nearer the real one than the gap without."], "caution": "Some of these results are doubtful; see the notes after them.", "values": {"sites": {"Na1": {"Vzz_1e21_V_per_m2": 0.024, "asymmetry": 0.0, "isotope": "23Na", "quadrupole_coupling_size_MHz": 0.061, "highest_NQR_line_MHz": 0.03}, "Na2": {"Vzz_1e21_V_per_m2": 0.045, "asymmetry": 0.0, "isotope": "23Na", "quadrupole_coupling_size_MHz": 0.114, "highest_NQR_line_MHz": 0.057}, "Tl": {"Vzz_1e21_V_per_m2": 5.75, "asymmetry": 0.0}, "La": {"Vzz_1e21_V_per_m2": 1.02, "asymmetry": 0.0, "isotope": "139La", "quadrupole_coupling_size_MHz": 5.08, "highest_NQR_line_MHz": 1.09}, "Br1": {"Vzz_1e21_V_per_m2": 5.78, "asymmetry": 0.95, "Vzz_axis": "towards a neighbouring La", "isotope": "79Br", "quadrupole_coupling_size_MHz": 43.2, "highest_NQR_line_MHz": 24.6}, "Br2": {"Vzz_1e21_V_per_m2": 4.81, "asymmetry": 0.67, "Vzz_axis": "at 88° to its shortest bond (to Na)", "isotope": "79Br", "quadrupole_coupling_size_MHz": 35.9, "highest_NQR_line_MHz": 19.2}}}, "structure": {"cell": {"a": 7.569, "c": 20.279}, "sites": [["Na", "3a", 0, 0, 0], ["Na", "3a", 0, 0, 0.4873], ["Tl", "3a", 0, 0, 0.2029], ["La", "3a", 0, 0, 0.6834], ["Br", "9b", 0.0119, 0.3494, 0.7518], ["Br", "9b", 0.0138, 0.6046, 0.2537]], "relaxed_in": "r²SCAN+rVV10", "starting_structure": "a calculated one from the Alexandria database"}, "ground_state": {"method": "r²SCAN+rVV10", "program": "dft", "energy_above_hull_meV_per_atom": 65, "magnetic_order": "none"}, "notes_on_the_results": {"notes": ["By Löwdin's projections, Br1's p orbital along the axis of Vzz holds 1.77 electrons, and the two across it 1.88 each on average; Br2's p orbital along the axis of Vzz holds 1.77 electrons, and the two across it 1.87 each on average. These counts move charge from anions to cations, so they compare only between sites with like neighbours, and to about 0.03 electron. In our tests an imbalance of under 0.2 electron followed the gradient poorly.", "Where the asymmetry is near 1, Vzz's sign and axis say little."]}, "run_times": {"this_property": ["r²SCAN+rVV10 single point with electric field gradients (10 atoms, 5×5×5 k-mesh): 37 s on 4 vCPUs (AMD EPYC).", "r²SCAN+rVV10 single point (10 atoms, 5×5×5 k-mesh): 33 s on 4 vCPUs (AMD EPYC).", "Together these used 4.7 vCPU-minutes."]}}